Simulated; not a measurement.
{"formula": "AgAuF6", "space_group": "R-3", "property": "Seebeck coefficient against doping and temperature", "of": {"carriers": "holes"}, "method": {"name": "Boltzmann equation at a constant relaxation time, on HSE06's bands with spin–orbit coupling, as our own script fitted them to its levels and r²SCAN's", "program": "The DFT code and BoltzTraP2 26.3.1", "known_error": "In our tests on 16 doped crystals with gaps under 1 eV in r²SCAN, it missed 66 measured coefficients by 20 μV/K in the median, and nine in ten by under 70."}, "notes": ["BoltzTraP2 interpolated the bands from 596 k-points that symmetry leaves distinct, and misses further points near the edges by about 3 meV.", "Each mass is that of one parabolic band with as many holes and the same conductivity or Seebeck coefficient. Those are of the holes alone, and count the undoped crystal's own among them.", "The values without an axis are for grains of all orientations side by side.", "While one sign of carrier conducts, the coefficient depends on how the relaxation time changes with energy, and not on its length. The second set of values has scattering in proportion to the density of states, which in doped crystals missed measurements by more, nearly always falling short, and sometimes had the wrong sign.", "Doping only moves the Fermi level in the static crystal's bands, which is crude at 10²¹ per cm³. Phonon drag and polarons are left out, and whether the crystal can be so doped or so heated isn't calculated.", "The remaining notes are on the crystal's structure and ground state.", "r²SCAN puts Cu's and Ag's filled d levels too high, so such a compound's gap is typically 1 to 2 eV too narrow, and can close."], "caution": "Some of these results are doubtful; see the notes after them.", "values": {"net_doping_per_cm3": [1e+18, 1e+19, 1e+20, 1e+21], "seebeck_coefficient_microvolt_per_K": {"300 K": [712, 514, 317, 135], "600 K": [783, 584, 386, 190], "900 K": [779, 614, 416, 218]}, "seebeck_coefficient_with_scattering_by_density_of_states_microvolt_per_K": {"300 K": [661, 463, 270, 113], "600 K": [759, 561, 364, 178], "900 K": [750, 603, 406, 212]}, "seebeck_coefficient_by_axis_microvolt_per_K": {"a": {"300 K": [703, 505, 309, 129], "600 K": [777, 578, 381, 186], "900 K": [778, 611, 413, 215]}, "c": {"300 K": [736, 537, 340, 148], "600 K": [795, 597, 398, 199], "900 K": [781, 622, 424, 224]}}, "conductivity_over_relaxation_time_1e18_per_ohm_m_s": {"300 K": [0.039, 0.39, 3.9, 36], "600 K": [0.035, 0.35, 3.5, 33], "900 K": [0.033, 0.32, 3.2, 30]}, "conductivity_over_relaxation_time_by_axis_1e18_per_ohm_m_s": {"a": {"300 K": [0.043, 0.43, 4.2, 37], "600 K": [0.036, 0.36, 3.6, 34], "900 K": [0.033, 0.32, 3.2, 30]}, "c": {"300 K": [0.032, 0.32, 3.2, 34], "600 K": [0.033, 0.33, 3.3, 33], "900 K": [0.033, 0.31, 3.1, 31]}}, "undoped_seebeck_coefficient_microvolt_per_K": {"900 K": 189}, "undoped_seebeck_coefficient_with_scattering_by_density_of_states_microvolt_per_K": {"900 K": -25}, "undoped_seebeck_coefficient_by_axis_microvolt_per_K": {"a": {"900 K": 228}, "c": {"900 K": 119}}, "undoped_conductivity_over_relaxation_time_1e18_per_ohm_m_s": {"900 K": 0.0087}, "undoped_conductivity_over_relaxation_time_by_axis_1e18_per_ohm_m_s": {"a": {"900 K": 0.0084}, "c": {"900 K": 0.0092}}, "undoped_carriers_of_each_sign_per_cm3": {"900 K": 1.6e+17}, "fermi_level_below_the_valence_band_top_eV": {"300 K": [-0.15, -0.09, -0.03, 0.05], "600 K": [-0.35, -0.23, -0.11, 0.02], "900 K": [-0.57, -0.39, -0.21, -0.02]}, "conductivity_mass_in_electron_masses": {"300 K": [0.72, 0.72, 0.73, 0.78], "600 K": [0.81, 0.81, 0.81, 0.84], "900 K": [0.89, 0.89, 0.89, 0.92]}, "seebeck_mass_in_electron_masses": {"300 K": [5.4, 5.4, 5.4, 5.3], "600 K": [4.7, 4.7, 4.7, 4.4], "900 K": [4.0, 4.0, 3.9, 3.7]}, "highest_power_factor_over_relaxation_time_1e10_W_per_m_K2_s": {"300 K": 67, "600 K": 120, "900 K": 140}, "doping_at_that_power_factor_per_cm3": {"300 K": 7e+20, "600 K": 1e+21, "900 K": 1e+21}, "seebeck_coefficient_at_that_power_factor_microvolt_per_K": {"300 K": 157, "600 K": 190, "900 K": 218}, "gap_of_these_bands_eV": 1.39}, "structure": {"cell": {"a": 5.664, "c": 14.55}, "sites": [["Ag", "3a", 0, 0, 0], ["Au", "3b", 0, 0, 0.5], ["F", "18f", 0.023, 0.4284, 0.2445]], "relaxed_in": "r²SCAN", "starting_structure": "a calculated one from the Alexandria database"}, "ground_state": {"method": "r²SCAN", "program": "dft", "energy_above_hull_meV_per_atom": 0, "magnetic_order": "none"}, "notes_on_the_results": {"notes": ["The bands are r²SCAN's, corrected by a fit to HSE06's own levels at 41 k-points. Near the edges the fit misses a point that is left out of it by about 7 meV, on average.", "The bands have a gap of 1.39 eV, against a gap of 0.81 eV in r²SCAN with spin–orbit coupling.", "Within 0.3 eV of their top, the valence bands have maxima at the zone-boundary point k = (0.5, 0, 0.5) (one valley), at the zone-boundary point k = (0, 0, 1.5) (one valley, 0.02 eV lower), at the zone-boundary point k = (0.5, 0, 0.5) (3 valleys, 0.05 eV lower) and at the zone-boundary point k = (0, 0, 1.5) (one valley, 0.06 eV lower). Here k is in the reciprocal axes of the conventional cell. Valleys with a barrier of under 15 meV between them count as one.", "The undoped crystal's own electrons and holes change the coefficient by 10 μV/K or more up to 10¹⁸ per cm³ at 900 K, and the second set's often at heavier doping and lower temperature too. Those values hang on the gap, and on giving electrons and holes the same relaxation time.", "The undoped values hang on the gap, and the coefficient above all on the assumption that electrons and holes have the same relaxation time. At 900 K the two sets disagree even in its sign, so the bands alone don't settle it. At 300 and 600 K the gap is too wide for the sums to give them.", "The highest power factor is sought among the dopings of 10¹⁷ to 10²¹ per cm³ that give the coefficient the carriers' own sign, and leave the Fermi level within 0.5 eV of the gap. At 600 and 900 K it is still rising at one of those limits."]}, "run_times": {"this_property": ["r²SCAN+SOC single point with band energies, 8 runs (8 atoms, 5×5×5 k-mesh): from 7 s (bands at 10 k-points) to 20 s (bands at 151 k-points) on 16 vCPUs (AMD EPYC), summing to 1.8 min.", "Gaussian-process model of a hybrid's correction to the bands, 3 runs: 2 s each on 4 vCPUs (Intel Xeon), summing to 6 s.", "HSE06+SOC single point with band energies, 2 runs (8 atoms, 50 k-points, light settings): 66 s (bands at 13 k-points) and 71 s (bands at 18 k-points) on 16 vCPUs (AMD EPYC).", "BoltzTraP2, band interpolation and Boltzmann transport (8 atoms, 4 bands, 596 irreducible k-points): 6 s on 4 vCPUs (Intel Xeon).", "BoltzTraP2, band interpolation and search for valleys (8 atoms, 4 bands, 596 irreducible k-points): 4 s on 4 vCPUs (Intel Xeon).", "Together these used 66 vCPU-minutes."]}}